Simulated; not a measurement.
{"formula": "CrBr2Cl", "space_group": "C2/m", "property": "effective masses", "method": {"name": "r²SCAN+U+rVV10 without spin–orbit coupling or phonons, as the bare bands' conductivity masses, averaged over each edge's carriers at 300 K", "program": "The DFT code and BoltzTraP2 26.3.1"}, "notes": ["The layers lie in the ab plane.", "A carrier's mass is the harmonic mean over directions.", "The distance to the next band is the least at one k-point, among the states within 0.1 eV of the edge.", "A density-of-states mass is that of one band with both spins which would hold as many carriers.", "The moments are held in their order, which a real crystal may have lost at 300 K. Another order, even of nearly the same energy, can halve or double a heavy mass.", "These masses can depend strongly on the U, and with the same U two codes differed by a quarter in one of our tests. Real carriers in such a crystal may hop as small polarons, which are left out.", "Coordinates of k are in the reciprocal axes of the conventional cell.", "The remaining notes are on the crystal's structure and ground state.", "In our tests on five chlorides and bromides, the gap in r²SCAN with a U was up to 1.5 eV too narrow.", "r²SCAN+U+rVV10 can choose the wrong magnetic order, or give one to a crystal that really has none."], "caution": "Some of these results are doubtful; see the notes after them.", "values": {"electron_mass_mₑ": 4.1, "electron_masses_by_direction_mₑ": {"at 3° from the normal to the ab plane": 2.3, "along b": 5.7, "at 3° from a": 7.7}, "electron_mass_within_layers_mₑ": 6.6, "electron_density_of_states_mass_mₑ": 4.5, "effective_density_of_conduction_states_at_300_K_per_cm3": 2.4e+20, "conduction_bottom_at": "near k = (0.1, 1, 0.39)", "distance_to_the_next_conduction_band_of_its_spin_eV": 0.0, "distance_to_the_conduction_bottom_of_the_other_spin_eV": 1.1, "hole_mass_mₑ": 2.2, "hole_masses_by_direction_mₑ": {"at 6° from [101]": 1.6, "along b": 1.8, "at 7° from [10−1]": 5.0}, "hole_mass_within_layers_mₑ": 2.3, "hole_density_of_states_mass_mₑ": 2.1, "effective_density_of_valence_states_at_300_K_per_cm3": 7.7e+19, "valence_top_at": "near k = (0.25, 1, −0.21)", "distance_to_the_next_valence_band_of_its_spin_eV": 0.25, "distance_to_the_valence_top_of_the_other_spin_eV": 0.17}, "structure": {"cell": {"a": 6.301, "b": 10.645, "c": 6.412, "beta": 108.33}, "sites": [["Cr", "4g", 0, 0.163, 0], ["Br", "8j", 0.2506, 0.1742, 0.7646], ["Cl", "4i", 0.2098, 0, 0.2208]], "relaxed_in": "r²SCAN+U+rVV10 (U = 1 eV on Cr)", "starting_structure": "a calculated one from the Open Quantum Materials Database"}, "ground_state": {"method": "r²SCAN+U+rVV10", "program": "dft", "energy_above_hull_meV_per_atom": 5, "magnetic_order": "ferromagnetic", "kind_of_order_is_decided_in_this_method": false}, "notes_on_the_results": {"notes": ["The remaining notes are on the crystal's structure and ground state.", "The magnetic order is undecided, since the lowest states are too close to rank with confidence.", "The gap depends on the order: in r²SCAN+U+rVV10 and on the same k-points, another state, with opposed spins and no net moment, has a gap that is 0.21 eV wider."], "on_the_method": {"known_error": "We have no test on magnets or on bands as narrow as its electrons', whose masses depend strongly on the functional and the U, and whose real carriers often hop as small polarons."}}, "run_times": {"this_property": ["r²SCAN+U+rVV10 single point with band energies, 6 runs (8 atoms, 192 k-points, spin-polarised): from 6 s (bands at 2 k-points) to 30 s (bands at 320 k-points) on 16 vCPUs, summing to 1.7 min.", "BoltzTraP2, band interpolation and Boltzmann transport (8 atoms, 9 bands, 593 irreducible k-points): 9 s on 4 vCPUs (AMD EPYC).", "Together these used 28 vCPU-minutes."]}}